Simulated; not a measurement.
{"material": "amorphous SiO₂/largely crystalline HfO₂ with an oxide layer of 50% Al and 50% Ca, at 3.6×10¹⁴ cations/cm²", "family": "thinner and thicker dipole layers between amorphous silica and largely crystalline hafnia", "design": {"dopant": "Al", "codopant": "Ca", "share": 50, "cations": 4}, "added_cations_1e14_per_cm2": {"Al": 1.81, "Ca": 1.81}, "method": "Learned potentials made this structure. NEP89 quenched the two films, and PET-MAD relaxed them, and then, with every mass set to 25 u, melted the middle of the stack at 5000 K, held it at 3200 K for 4.5 ps, cooled it to 1400 K in 9 ps and then to 100 K, and relaxed it. r²SCAN at 500 eV (PAW, Γ point, dipole correction) then relaxed it for up to 12 steps, towards 0.12 eV/Å. Atoms tagged 0 stayed where the potentials put them, and those tagged 2 moved as one body. The undoped stacks' and crystalline oxides' values were calculated beforehand in the DFT code, with the same PAW files. A threshold shift is the vacuum step of a blank, which is the same stack with a layer of HfO₂, less this stack's. The blank's layer has as many cations as this one. What HSE06 adds to the blank is taken from a blank with eight. No cell was tested for whether bonds still join the silica to the hafnia.", "check_against_measurements": "At this dose the method failed its check. With La, Al and Y, mean shifts from the blank were 0.165 V off, where predicting no shift gives 0.166, though the three came out in the measured order. From the stack with no layer, which wasn't the check's zero, they were 0.05 V off. The measured values were interpolated or scaled from other doses, and the other elements and quantities are unchecked at this one. Measured with Al alone, in other stacks: +40 mV for each 10¹⁴/cm² (Suarez-Segovia et al., IEEE Electron Device Letters), and +0.12 V for 0.56 nm of its oxide (Zheng et al., IEEE Transactions on Electron Devices, 2022). No measured shift was compared for Ca.", "limits": "There is no silicon channel, gate metal or fixed charge, and the layer was put at the interface by hand. The potentials have no explicit long-range electrostatics. PET-MAD's energies favour large dipoles more than r²SCAN's do, so it probably exaggerates differences between layers. The slab's free faces can set its gap. The melt's height is fixed by an assumed volume for each oxide, which the added thickness mostly repeats.", "note": "This is one small glass. Its step scatters from glass to glass by 0.6 to 1.2 V, depending on the layer, so only the mean of many is a prediction. A state's shares are as the DFT code divides it among the atoms, and another division would give other shares.", "zero_of_the_shifts": "The blank only adds HfO₂ to HfO₂, which should shift nothing, yet its vacuum step lies 0.21 ± 0.05 V from that of the stack with no layer, for an unknown cause. So the zero of these shifts is unsure by about that much, and those from the blank were mostly more negative than the measured ones.", "threshold_shift_of_all_cells_V": {"mean": -0.305, "standard_error": 0.076, "cells": 128, "mean_from_the_stack_with_no_layer": -0.091}, "r2SCAN": {"vacuum_step_hafnia_less_silica_eV": -1.181, "slab_gap_eV": 4.114, "highest_filled_state_shares": {"O": 0.95, "Si": 0.0, "Hf": 0.05, "Ca": 0.0, "Al": 0.0}, "lowest_empty_state_shares": {"O": 0.48, "Si": 0.02, "Hf": 0.47, "Ca": 0.02, "Al": 0.0}, "threshold_shift_V": 0.518, "largest_force_left_eV_per_angstrom": 0.089, "dopants": {"Al": {"effective_coordination_number": 3.91, "oxygen_bond_angstrom": 1.744, "share_of_its_oxygens_on_Si": 0.75, "share_of_its_oxygens_on_Hf": 0.38}, "Ca": {"effective_coordination_number": 4.93, "oxygen_bond_angstrom": 2.381, "share_of_its_oxygens_on_Si": 0.64, "share_of_its_oxygens_on_Hf": 0.64}}, "Si_O_Si_bridges": 41, "oxygens_on_one_Si": 14, "O_O_bonds": 0}, "structure_from_the_learned_potentials": {"cell_angstrom": [10.5, 10.5, 27.0], "elements": "O Si Si O Si Si O O O O O O O O Si Si O Si O O Si O Si O O O O O O O O O Si Si Si Si O Si O O O O O O O O O Si Si Si O O Si O Si Si Si O O Si O Si O O O O O O O O Si O O O O Hf O Hf Hf O O Hf O O Hf O O O O O O O O O Hf O O O O Hf Hf O Hf Hf Hf O O Hf O Hf O O Hf Hf Hf O Hf O Hf Hf O Hf O O O O O O O O O O O O Hf O O Hf O O Hf Hf O O Ca O Al Ca O O O Al O", "tags": "001111010100100111101010100001111000001110011111100001000101111000001001212112212111211222221112121212211222212222211212111111122121111222211212111111111", "positions_angstrom": [[3.792, 8.636, 7.468], [7.759, 6.128, 5.735], [9.81, 1.186, 9.297], [3.198, 10.059, 9.746], [10.455, 8.793, 8.696], [8.528, 8.789, 12.674], [2.529, 9.743, 5.539], [1.636, 4.143, 10.598], [0.84, 8.974, 7.342], [9.608, 7.39, 8.744], [9.82, 1.981, 7.87], [0.315, 0.647, 5.85], [7.274, 8.108, 13.53], [5.934, 2.507, 5.444], [5.158, 8.145, 8.209], [7.447, 0.644, 11.159], [8.995, 1.139, 16.608], [3.221, 0.941, 8.885], [6.277, 5.276, 10.647], [5.305, 6.587, 7.827], [7.184, 7.816, 15.182], [7.894, 6.068, 7.346], [2.67, 5.354, 10.875], [7.062, 10.428, 5.399], [6.625, 3.179, 9.227], [6.581, 5.103, 5.287], [7.075, 1.338, 7.597], [5.059, 8.904, 5.161], [7.426, 7.683, 5.326], [5.156, 8.462, 9.838], [3.796, 8.179, 11.953], [6.252, 0.739, 10.071], [7.441, 4.207, 10.189], [0.003, 4.905, 5.874], [1.467, 10.311, 6.623], [2.9, 5.617, 5.668], [6.392, 8.9, 7.466], [5.436, 4.038, 5.752], [2.032, 2.406, 12.44], [3.76, 5.372, 9.636], [8.657, 1.414, 10.433], [0.161, 3.307, 5.72], [8.515, 2.015, 5.548], [4.562, 0.044, 11.852], [0.848, 8.803, 10.001], [0.584, 1.663, 10.19], [1.598, 6.543, 11.274], [5.127, 1.353, 12.594], [6.092, 1.722, 8.786], [7.073, 1.446, 5.978], [10.377, 5.223, 7.473], [4.625, 1.343, 8.176], [3.629, 8.592, 5.832], [8.742, 4.912, 9.542], [6.535, 8.962, 5.828], [9.963, 1.967, 6.25], [4.356, 5.309, 8.092], [4.383, 8.648, 18.086], [9.2, 5.596, 5.153], [1.772, 2.554, 10.853], [3.046, 2.127, 9.951], [4.106, 9.337, 10.86], [9.565, 10.149, 8.82], [1.372, 5.433, 5.2], [4.016, 4.548, 5.081], [2.956, 5.472, 7.293], [5.168, 4.098, 7.367], [2.117, 0.875, 7.697], [1.451, 0.902, 14.547], [3.246, 7.139, 5.26], [9.157, 5.873, 8.325], [6.79, 1.105, 12.65], [4.346, 7.31, 21.919], [4.509, 1.418, 14.11], [0.848, 10.124, 21.874], [6.086, 9.71, 17.716], [2.792, 10.414, 16.944], [0.848, 3.504, 20.384], [4.348, 8.756, 20.397], [2.404, 2.626, 16.332], [6.1, 4.919, 19.903], [2.779, 4.493, 17.193], [6.369, 3.363, 15.704], [1.267, 8.624, 12.731], [4.347, 3.503, 20.387], [0.445, 1.111, 18.101], [4.043, 2.855, 18.309], [6.1, 10.169, 19.913], [0.847, 4.87, 21.859], [7.845, 10.123, 21.874], [7.85, 4.87, 21.86], [2.598, 4.918, 19.903], [7.906, 3.32, 18.235], [5.872, 6.924, 15.482], [2.512, 8.478, 17.118], [7.845, 2.066, 21.915], [7.644, 3.52, 11.634], [7.845, 7.31, 21.918], [3.368, 4.497, 15.044], [6.096, 6.166, 21.489], [5.326, 5.022, 15.205], [4.345, 2.064, 21.918], [0.848, 8.757, 20.4], [2.399, 1.468, 18.035], [9.752, 2.844, 17.514], [2.598, 2.389, 20.102], [9.598, 7.643, 20.108], [7.847, 8.757, 20.398], [9.596, 10.17, 19.918], [2.74, 2.358, 14.3], [6.096, 7.643, 20.106], [2.597, 10.17, 19.915], [9.597, 6.164, 21.489], [9.596, 0.922, 21.498], [2.597, 6.165, 21.489], [0.916, 8.834, 18.332], [10.416, 6.266, 15.874], [0.847, 2.066, 21.914], [9.775, 9.981, 17.687], [6.097, 0.918, 21.496], [7.783, 9.59, 11.457], [2.456, 7.066, 13.275], [0.836, 6.25, 14.188], [5.99, 1.103, 17.228], [1.126, 3.506, 18.268], [3.503, 5.503, 12.281], [4.894, 2.82, 12.004], [9.596, 2.391, 20.104], [4.351, 10.122, 21.871], [9.352, 7.628, 11.95], [4.348, 4.869, 21.86], [2.513, 8.311, 15.028], [1.767, 6.298, 16.958], [8.55, 7.072, 15.648], [5.981, 3.109, 17.633], [9.598, 4.918, 19.902], [6.095, 2.39, 20.103], [7.846, 3.505, 20.385], [2.598, 7.644, 20.107], [4.787, 4.896, 17.229], [0.771, 9.623, 14.4], [2.597, 0.92, 21.497], [7.943, 9.149, 18.248], [0.847, 7.31, 21.918], [7.21, 1.084, 15.129], [6.831, 9.303, 15.834], [6.034, 4.116, 12.076], [5.805, 7.029, 11.888], [9.99, 4.374, 16.249], [0.042, 8.869, 16.098], [6.005, 5.23, 13.37], [0.454, 7.859, 11.341], [9.364, 9.791, 13.634]]}, "structure_after_r2SCAN": {"cell_angstrom": [10.5, 10.5, 27.0], "elements": "O Si Si O Si Si O O O O O O O O Si Si O Si O O Si O Si O O O O O O O O O Si Si Si Si O Si O O O O O O O O O Si Si Si O O Si O Si Si Si O O Si O Si O O O O O O O O Si O O O O Hf O Hf Hf O O Hf O O Hf O O O O O O O O O Hf O O O O Hf Hf O Hf Hf Hf O O Hf O Hf O O Hf Hf Hf O Hf O Hf Hf O Hf O O O O O O O O O O O O Hf O O Hf O O Hf Hf O O Ca O Al Ca O O O Al O", "tags": "001111010100100111101010100001111000001110011111100001000101111000001001212112212111211222221112121212211222212222211212111111122121111222211212111111111", "positions_angstrom": [[3.792, 8.636, 7.468], [7.759, 6.128, 5.735], [9.801, 1.149, 9.272], [3.241, 10.016, 9.74], [10.449, 8.791, 8.688], [8.657, 8.679, 12.598], [2.529, 9.743, 5.539], [1.555, 4.044, 10.503], [0.84, 8.974, 7.342], [9.62, 7.38, 8.757], [9.82, 1.981, 7.87], [0.315, 0.647, 5.85], [7.464, 7.912, 13.457], [5.934, 2.507, 5.444], [5.158, 8.145, 8.209], [7.481, 0.536, 11.111], [9.372, 0.823, 16.455], [3.231, 0.908, 8.885], [6.242, 5.272, 10.565], [5.305, 6.587, 7.827], [7.452, 7.553, 15.098], [7.894, 6.068, 7.346], [2.648, 5.2, 10.791], [7.062, 10.428, 5.399], [6.622, 3.132, 9.253], [6.581, 5.103, 5.287], [7.075, 1.338, 7.597], [5.059, 8.904, 5.161], [7.426, 7.683, 5.326], [5.22, 8.45, 9.818], [3.901, 8.051, 11.885], [6.28, 0.648, 10.033], [7.428, 4.194, 10.186], [0.003, 4.905, 5.874], [1.467, 10.311, 6.623], [2.9, 5.617, 5.668], [6.392, 8.9, 7.466], [5.436, 4.038, 5.752], [1.993, 2.342, 12.413], [3.772, 5.241, 9.608], [8.665, 1.376, 10.429], [0.161, 3.307, 5.72], [8.515, 2.015, 5.548], [4.635, -0.056, 11.855], [0.852, 8.848, 9.984], [0.594, 1.538, 10.166], [1.702, 6.489, 11.091], [5.219, 1.252, 12.594], [6.094, 1.688, 8.79], [7.073, 1.446, 5.978], [10.377, 5.223, 7.473], [4.625, 1.343, 8.176], [3.629, 8.592, 5.832], [8.729, 4.9, 9.534], [6.535, 8.962, 5.828], [9.963, 1.967, 6.25], [4.356, 5.309, 8.092], [4.75, 8.32, 17.958], [9.2, 5.596, 5.153], [1.741, 2.473, 10.834], [3.05, 2.066, 9.974], [4.152, 9.273, 10.845], [9.522, 10.122, 8.783], [1.372, 5.433, 5.2], [4.016, 4.548, 5.081], [2.956, 5.472, 7.293], [5.168, 4.098, 7.367], [2.117, 0.875, 7.697], [1.647, 0.689, 14.469], [3.246, 7.139, 5.26], [9.157, 5.873, 8.325], [6.875, 1.006, 12.602], [4.702, 6.902, 21.758], [4.605, 1.27, 14.095], [1.204, 9.716, 21.713], [6.432, 9.431, 17.584], [3.152, 10.08, 16.786], [1.204, 3.096, 20.223], [4.704, 8.348, 20.236], [2.624, 2.348, 16.235], [6.456, 4.511, 19.741], [3.036, 4.219, 17.123], [6.651, 3.191, 15.56], [1.386, 8.453, 12.681], [4.703, 3.095, 20.225], [0.811, 0.774, 17.972], [4.398, 2.495, 18.139], [6.456, 9.761, 19.751], [1.203, 4.462, 21.698], [8.202, 9.715, 21.712], [8.206, 4.463, 21.698], [2.954, 4.51, 19.742], [8.255, 2.967, 18.07], [6.152, 6.709, 15.526], [2.887, 8.145, 17.006], [8.201, 1.658, 21.754], [7.574, 3.554, 11.651], [8.201, 6.902, 21.756], [3.592, 4.254, 14.995], [6.453, 5.758, 21.328], [5.546, 4.83, 15.162], [4.702, 1.656, 21.756], [1.204, 8.35, 20.238], [2.751, 1.132, 17.862], [10.11, 2.526, 17.368], [2.954, 1.981, 19.941], [9.954, 7.235, 19.946], [8.204, 8.349, 20.237], [9.952, 9.762, 19.756], [2.867, 2.241, 14.212], [6.453, 7.235, 19.945], [2.953, 9.762, 19.754], [9.953, 5.756, 21.328], [9.952, 0.514, 21.337], [2.953, 5.757, 21.328], [1.258, 8.486, 18.156], [10.682, 5.995, 15.754], [1.204, 1.658, 21.752], [10.104, 9.661, 17.57], [6.453, 0.51, 21.335], [7.826, 9.479, 11.421], [2.604, 6.879, 13.183], [1.012, 5.996, 14.044], [6.391, 0.833, 17.088], [1.436, 3.192, 18.156], [3.449, 5.236, 12.209], [4.917, 2.718, 12.029], [9.953, 1.983, 19.942], [4.708, 9.714, 21.71], [9.468, 7.542, 11.837], [4.705, 4.461, 21.698], [2.748, 8.019, 14.928], [2.053, 6.012, 16.844], [8.803, 6.75, 15.471], [6.317, 2.844, 17.478], [9.954, 4.51, 19.74], [6.452, 1.982, 19.942], [8.202, 3.097, 20.223], [2.954, 7.236, 19.946], [5.033, 4.65, 17.166], [0.918, 9.444, 14.327], [2.953, 0.512, 21.336], [8.274, 8.808, 18.102], [1.204, 6.902, 21.757], [7.612, 0.794, 14.997], [7.189, 9.063, 15.714], [5.917, 4.136, 12.007], [6.03, 7.091, 11.77], [10.332, 4.079, 16.124], [0.208, 8.56, 15.949], [5.925, 5.288, 13.276], [0.576, 7.778, 11.258], [9.486, 9.689, 13.556]]}, "run_times": ["melt and quench of 2 cells with the learned potential PET-MAD, 64 runs (153 atoms): 3,004 to 7,152 s each on 4 vCPUs (AMD EPYC).", "r²SCAN relaxation, 128 runs (153 atoms): 80 to 699 s each on 16 vCPUs (AMD EPYC, Intel Xeon).", "HSE06 single point, 4 runs (153 atoms): 375 to 753 s each on 16 vCPUs (AMD EPYC, Intel Xeon)."]}